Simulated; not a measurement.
{"formula": "Pd2Cu9Au", "space_group": "P4/mmm", "property": "Mössbauer parameters", "of": {"nucleus": "197Au"}, "method": {"name": "r²SCAN", "program": "dft", "known_error": "Those of linear gold(I) were 11 to 38% too small, and those of square-planar gold(III) up to 1.9 mm/s off, most of all where the measured one is near zero."}, "notes": ["Spin–orbit coupling is left out, which can move the gradients at and beside Au. In our tests it moved some heavy elements' by next to nothing, and Bi's in Bi₂Se₃ by over half.", "The line was fitted to shifts from −1.47 to +2.45 mm/s, so one outside that range may be further off."], "caution": "Some of these results are doubtful; see the notes after them.", "structure": {"cell": {"a": 3.694, "c": 11.066}, "sites": [["Pd", "2g", 0, 0, 0.3352], ["Cu", "1c", 0.5, 0.5, 0], ["Cu", "2e", 0, 0.5, 0.5], ["Cu", "2h", 0.5, 0.5, 0.3358], ["Cu", "4i", 0, 0.5, 0.171], ["Au", "1a", 0, 0, 0]], "relaxed_in": "r²SCAN", "starting_structure": "a calculated one from the Alexandria database"}, "values": {"sites": {"Au": {"isomer_shift_mm_per_s": null, "quadrupole_splitting_mm_per_s": -0.15}}}, "ground_state": {"method": "r²SCAN", "program": "dft", "energy_above_hull_meV_per_atom": 1, "magnetic_order": "none"}, "notes_on_the_results": {"notes": ["The parameters are for atoms at rest. Velocities are for the γ ray of 77.3 keV. The splitting has the sign of eQVzz, for the ground level's tabulated quadrupole moment Q of +547 mb (Stone, IAEA, INDC(NDS)-0833, 2021).", "At Au the isomer shift comes out as +2.61 mm/s.", "At Au, a coarser mesh of k-points changes the quadrupole splitting by 0.04 mm/s.", "So its gradient, in 10²¹ V/m², isn't given as a value: Vzz = −1.41 along c and η = 0.", "By Löwdin's projections in the DFT code, Au's d orbitals hold 9.73 electrons, and dxy + dx²−y² − (dxz + dyz)/2 − dz² is 0.00, with z along the axis of Vzz. These counts move charge from anions to cations, so they compare only between sites with like neighbours, and to about 0.03 electron. A positive imbalance makes Vzz more positive, but uneven p orbitals, which aren't counted, often outweigh it.", "The isomer shift is against a source in Pt, from the density at the nucleus by a straight line that is fitted to the measured shifts of 12 sites. It misses those by nearly a fifth of their range, so the shift isn't given as a value."]}, "run_times": {"this_property": ["r²SCAN single point with electric field gradients (12 atoms, 1,152 k-points): 75 s on 4 vCPUs (Intel Xeon).", "r²SCAN single point with electric field gradients on a coarser k-mesh as a check (12 atoms, 588 k-points): 33 s on 4 vCPUs (Intel Xeon).", "r²SCAN single point (12 atoms, 588 k-points): 58 s on 4 vCPUs (AMD EPYC).", "Together these used 11 vCPU-minutes."]}}